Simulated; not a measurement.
{"formula": "ZrPd3", "space_group": "P6_3/mmc", "property": "relaxed structure and ground state", "method": {"name": "revPBE+D3", "program": "dft", "in_general": "The crystal is relaxed with density functional theory in a plane-wave PAW code, using revPBE+D3, with spin. That is revPBE, a GGA functional, with the D3(BJ) correction for dispersion forces. DFT starts from a learned potential's guess (PET-MAD or PET-OMat) where that lies near the starting structure, and from the starting structure too where the guess goes far. A few collinear magnetic orders are tried wherever a moment survives, and the relaxation keeps the starting symmetry unless such an order lowers it. All this is at 0 K, for perfectly ordered crystals, without zero-point energy, spin–orbit coupling or a Hubbard U."}, "values": {"volume_Å3_per_atom": 15.46, "density_g_per_cm3": 11.02, "formation_energy_eV_per_atom": -0.861, "band_gap_eV": 0.0, "magnetic_order": "none"}, "structure": {"cell": {"a": 5.581, "c": 9.169}, "sites": [["Zr", "2a", 0, 0, 0], ["Zr", "2c", "1/3", "2/3", 0.25], ["Pd", "6g", 0.5, 0, 0], ["Pd", "6h", 0.8308, 0.6616, 0.25]], "relaxed_in": "revPBE+D3", "starting_structure": "a measured one from the Crystallography Open Database", "before_relaxation": {"space_group": "P6_3/mmc", "cell": {"a": 5.612, "c": 9.235}, "sites": [["Zr", "2a", 0, 0, 0], ["Zr", "2c", "1/3", "2/3", 0.25], ["Pd", "6g", 0.5, 0, 0], ["Pd", "6h", 0.833, 0.666, 0.25]]}}, "measured": ["Measured at an unlisted temperature: a = 5.612 Å and c = 9.235 Å (Transactions of the Metallurgical Society of AIME 215, 976, 1959; COD 1523504). The relaxed volume is 1.8% smaller. In the measured cell, the relaxed fractional coordinates put every atom within 0.03 Å of its measured place."], "notes_on_the_results": {"notes": ["Relaxed ZrPd₃: space group P6_3/mmc, 16 atoms in the primitive cell, 15.46 Å³ per atom, 11.02 g/cm³", "Neighbours: Zr1 has 12 Pd (6 at 2.79 and 6 at 2.82 Å) [cuboctahedron]. Zr2 has 12 Pd (6 at 2.79 and 6 at 2.80 Å) [anticuboctahedron]. Pd1 has 4 Zr (2 at 2.79 and 2 at 2.80 Å) and 8 Pd at 2.79 Å [cuboctahedron]. Pd2 has 8 Pd (2 at 2.75, 4 at 2.79 and 2 at 2.83 Å) and 4 Zr (2 at 2.79 and 2 at 2.82 Å) [anticuboctahedron]. The shortest Zr–Zr distance is 3.95 Å.", "Formation energy: −0.861 eV per atom, from hcp Zr (space group P6_3/mmc) and fcc Pd (space group Fm-3m).", "Magnetism: no moments. No lower state came from starting with parallel spins.", "Band gap (revPBE+D3): none, so it is a metal. Its electrons could fill whole bands, but these overlap the next by at least 1.08 eV. The density of states at the Fermi level, averaged over about 0.1 eV, is 0.21 per eV per atom."]}, "run_times": {"this_calculation": ["revPBE+D3 single point, 5 runs (16 atoms): from 14 s (196 k-points, light settings) to 29 s (486 k-points) on 4 vCPUs (AMD EPYC), summing to 1.8 min.", "revPBE+D3 relaxation (16 atoms, 196 k-points, 6 steps): 9 s on 16 vCPUs (AMD EPYC).", "revPBE+D3 single point with band energies (16 atoms, 245 k-points, bands at 90 k-points): 8 s on 16 vCPUs (AMD EPYC).", "s-dftd3, D3 dispersion energies at several volumes (16 atoms): 1 s on 4 vCPUs (AMD EPYC).", "Together these used 12 vCPU-minutes."]}}